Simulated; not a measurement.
{"material": "amorphous Nb₂Zr₂O₉ on 4H-SiC", "family": "amorphous insulators on GaN and silicon carbide", "design": {"channel": "4H-SiC", "host": "Zr", "guest": "Nb", "share": 0.5, "nitrogen": 0}, "what": "one cell of amorphous Nb₂Zr₂O₉", "formula": "Nb16Zr16O72", "method": "Quenched from the melt with the learned potential PET-MAD, which also gave the vibrations, and relaxed with its cell in r²SCAN (our DFT code). The gap with vibrations is from one snapshot, so its difference from the gap at rest is noisy. A gap is at Γ. It passes over one filled level for every 20 anions, and up to as many empty ones that are spread over fewer than ten atoms. The number of empty levels that are passed over is 1 in r²SCAN, 1 in HSE06, and in dielectric-dependent PBE0 1 at rest and 2 in the snapshot. So those four gaps may not all end on the same level. With 1 empty level passed over in each, and the same filled ones, the gaps would be 3.85, 4.90, 5.53 and 5.24 eV. Our DFT code is version 0.2.0, and VASP is version 6.6.1, in our patched build r10. PET-MAD gives forces in two ways, as the gradient of its energy and by a quicker direct prediction, which needn't agree with it. This cell was quenched with the gradient, and the glasses in the method's own check against measurements with the direct forces. The optical permittivity is from r²SCAN in VASP.", "check_against_measurements": {"summary": "Barriers for holes were compared with 18 photoemission values from three groups, mostly of simple oxides on GaN. A change of insulator within one group's values was 0.63 eV off, against 1.03 eV for predicting no change, but among the metal oxides alone it was hardly better than predicting no change. Barriers for electrons failed the same check (1.6 eV off, no better than no change), and oxynitrides, the interface's own dipole and the other properties are unchecked.", "properties": {"barrier for holes": {"bar": "missed, with an error in a change of 0.63 eV, where 0.5 was allowed and predicting no change gives 1.03", "least_change_taken_as_resolved": "0.65 eV"}}, "failed": {"barrier for electrons": "an error in a change of 1.63 eV, against a bar of 0.50 and 1.60 for predicting no change"}}, "known_limit": "Against 12 measured cases on GaN and SiC, ten of this method's conduction edges were within about 0.8 eV, as often high as low. MgO's was about 3 eV too low, and that of an oxide of Al and Ti 1.5 eV too high. So a change in the barrier for electrons between insulators was no better than predicting none.", "caveats": ["By our own rule, a cell is partly crystallised if its cations' strongest Bragg peak is over half a perfect crystal's. Glassy ones have 0.15 to 0.4 of it, and some lie between.", "The hybrid's gaps of these glasses can miss those of real films by about 2 eV either way. Silica's is 9.9 eV against a measured 8.9 (Afanas'ev and Stesmans, 2000), and MgO's barriers on GaN are 2.3 eV for holes and 0.1 for electrons, against a measured 1.2 and 2.8 (Supardan and colleagues, 2019)."], "quench_ps": 14.1, "partly_crystallised": false, "density_g_cm3": 4.494, "optical_permittivity_zz": 4.248, "gap_ev": {"r2scan": 3.849, "hse06": 4.901, "dielectric_dependent_pbe0": 5.535, "dielectric_dependent_pbe0_with_vibrations": 5.316}, "cations": {"Nb": {"anions_around": 5.375, "median_bond_angstrom": 1.952}, "Zr": {"anions_around": 6.0, "median_bond_angstrom": 2.098}}, "largest_force_left_ev_angstrom": 0.028, "structure_from_learned_potential": {"lattice_angstrom": [[11.479, 0.0, 0.0], [0.0, 11.479, 0.0], [0.0, 0.0, 11.479]], "sites_fractional": [["O", 0.0148, 0.1437, 0.889], ["Nb", 0.7276, 0.8826, 0.0356], ["Zr", 0.5913, 0.9071, 0.7516], ["O", 0.3379, 0.1566, 0.5509], ["Nb", 0.487, 0.7526, 0.4838], ["O", 0.1422, 0.4448, 0.9705], ["O", 0.5319, 0.2956, 0.5014], ["Nb", 0.9884, 0.7677, 0.1969], ["O", 0.2963, 0.8168, 0.9417], ["O", 0.631, 0.9416, 0.9205], ["Zr", 0.4717, 0.7879, 0.2014], ["O", 0.6042, 0.2871, 0.9215], ["O", 0.8759, 0.6635, 0.2954], ["O", 0.3394, 0.4214, 0.5329], ["O", 0.7228, 0.4466, 0.4469], ["Zr", 0.3619, 0.2784, 0.4199], ["O", 0.4764, 0.3849, 0.3141], ["O", 0.4121, 0.5165, 0.8779], ["Zr", 0.1159, 0.1489, 0.2478], ["O", 0.9476, 0.8254, 0.5172], ["O", 0.9344, 0.4983, 0.4668], ["Nb", 0.7857, 0.8208, 0.5214], ["O", 0.8039, 0.7708, 0.9343], ["O", 0.9191, 0.5264, 0.9175], ["O", 0.4234, 0.1962, 0.0554], ["O", 0.2197, 0.2606, 0.3283], ["O", 0.4748, 0.6008, 0.5702], ["O", 0.1464, 0.5831, 0.4783], ["O", 0.2213, 0.0089, 0.2505], ["O", 0.4676, 0.3206, 0.7473], ["Zr", 0.0054, 0.6596, 0.54], ["Zr", 0.5052, 0.4233, 0.6102], ["Zr", 0.6478, 0.3048, 0.36], ["O", 0.4364, 0.96, 0.1231], ["O", 0.3201, 0.6979, 0.7541], ["O", 0.4356, 0.8688, 0.3611], ["O", 0.1838, 0.9715, 0.491], ["Zr", 0.2453, 0.8616, 0.3651], ["O", 0.7367, 0.5805, 0.7478], ["Nb", 0.8559, 0.1078, 0.4498], ["O", 0.4782, 0.6474, 0.3097], ["O", 0.1664, 0.0781, 0.0276], ["O", 0.4943, 0.8468, 0.6124], ["O", 0.7183, 0.4373, 0.2336], ["O", 0.8586, 0.8549, 0.1572], ["Zr", 0.4248, 0.5131, 0.2083], ["Nb", 0.4097, 0.678, 0.9039], ["O", 0.1132, 0.6686, 0.8712], ["O", 0.495, 0.4206, 0.0735], ["Zr", 0.2599, 0.9295, 0.0835], ["Nb", 0.228, 0.0596, 0.6159], ["O", 0.6726, 0.3796, 0.6688], ["Zr", 0.2764, 0.5899, 0.5847], ["Zr", 0.1055, 0.4721, 0.1418], ["O", 0.2561, 0.4981, 0.213], ["Nb", 0.187, 0.8014, 0.7885], ["O", 0.9685, 0.5617, 0.6898], ["O", 0.311, 0.7411, 0.4849], ["Zr", 0.8095, 0.4807, 0.6087], ["O", 0.4316, 0.6587, 0.0742], ["O", 0.7308, 0.2047, 0.488], ["O", 0.0404, 0.3376, 0.8187], ["O", 0.6273, 0.2405, 0.1774], ["O", 0.6454, 0.7692, 0.4383], ["Zr", 0.4306, 0.3422, 0.9218], ["Nb", 0.5063, 0.1148, 0.1606], ["O", 0.0823, 0.7976, 0.3255], ["O", 0.0795, 0.8777, 0.0889], ["Nb", 0.9504, 0.2097, 0.7216], ["O", 0.7886, 0.9635, 0.4212], ["O", 0.687, 0.5415, 0.9975], ["Zr", 0.6381, 0.2273, 0.7579], ["Nb", 0.0744, 0.5187, 0.818], ["O", 0.0058, 0.1311, 0.3796], ["Nb", 0.8495, 0.5083, 0.3266], ["Nb", 0.7878, 0.6108, 0.8943], ["Nb", 0.0116, 0.9997, 0.9821], ["O", 0.8164, 0.2733, 0.0465], ["O", 0.8046, 0.1907, 0.7923], ["O", 0.1127, 0.1523, 0.6749], ["O", 0.9613, 0.4341, 0.2386], ["Nb", 0.1264, 0.2623, 0.9485], ["O", 0.2877, 0.7978, 0.198], ["O", 0.7379, 0.8727, 0.6674], ["Zr", 0.6728, 0.3811, 0.0682], ["O", 0.9108, 0.3341, 0.6327], ["O", 0.8126, 0.6575, 0.5476], ["O", 0.2647, 0.9465, 0.7307], ["O", 0.5697, 0.0736, 0.7234], ["Nb", 0.8071, 0.1414, 0.1356], ["O", 0.5384, 0.7463, 0.8462], ["O", 0.4603, 0.1504, 0.3088], ["O", 0.1282, 0.7427, 0.65], ["O", 0.8469, 0.014, 0.9896], ["O", 0.1986, 0.5005, 0.7207], ["O", 0.1086, 0.2855, 0.1145], ["O", 0.6298, 0.7953, 0.1264], ["O", 0.8053, 0.1936, 0.2907], ["O", 0.9667, 0.0954, 0.1465], ["O", 0.2731, 0.2604, 0.8922], ["O", 0.672, 0.0332, 0.1336], ["O", 0.0618, 0.9062, 0.859], ["O", 0.0386, 0.6347, 0.1209], ["O", 0.9088, 0.094, 0.6039]]}, "structure_after_r2scan": {"lattice_angstrom": [[11.735, 0.171, 0.025], [0.171, 11.356, -0.02], [0.025, -0.02, 11.364]], "sites_fractional": [["O", 0.0108, 0.1456, 0.8922], ["Nb", 0.7303, 0.8797, 0.0446], ["Zr", 0.5892, 0.9064, 0.7542], ["O", 0.3404, 0.1583, 0.5553], ["Nb", 0.4841, 0.7573, 0.4879], ["O", 0.1432, 0.4409, 0.9677], ["O", 0.5356, 0.2937, 0.501], ["Nb", 0.9942, 0.77, 0.2004], ["O", 0.288, 0.8139, 0.9412], ["O", 0.6355, 0.9311, 0.9247], ["Zr", 0.4743, 0.7898, 0.2024], ["O", 0.6047, 0.2878, 0.9182], ["O", 0.8896, 0.6622, 0.3016], ["O", 0.3442, 0.4239, 0.5286], ["O", 0.7266, 0.4481, 0.4448], ["Zr", 0.3663, 0.2748, 0.42], ["O", 0.4786, 0.3849, 0.3134], ["O", 0.4049, 0.5169, 0.8786], ["Zr", 0.1122, 0.1553, 0.2578], ["O", 0.9378, 0.8264, 0.5161], ["O", 0.9356, 0.4888, 0.464], ["Nb", 0.7797, 0.8212, 0.5197], ["O", 0.8118, 0.7657, 0.9466], ["O", 0.9225, 0.5194, 0.9138], ["O", 0.4298, 0.1979, 0.0523], ["O", 0.2209, 0.2602, 0.3363], ["O", 0.473, 0.6044, 0.5716], ["O", 0.147, 0.581, 0.4721], ["O", 0.2148, 0.0114, 0.2479], ["O", 0.4708, 0.322, 0.7448], ["Zr", 0.0025, 0.6578, 0.5257], ["Zr", 0.5057, 0.4265, 0.6089], ["Zr", 0.6523, 0.3079, 0.3618], ["O", 0.4356, 0.9602, 0.1187], ["O", 0.3121, 0.696, 0.7489], ["O", 0.4312, 0.8722, 0.3627], ["O", 0.1857, 0.9798, 0.4873], ["Zr", 0.2444, 0.8615, 0.3649], ["O", 0.7445, 0.5892, 0.7464], ["Nb", 0.855, 0.1079, 0.4562], ["O", 0.4762, 0.6479, 0.3099], ["O", 0.1667, 0.0763, 0.0156], ["O", 0.4862, 0.8538, 0.6169], ["O", 0.7226, 0.4375, 0.2309], ["O", 0.8626, 0.8569, 0.167], ["Zr", 0.423, 0.5138, 0.208], ["Nb", 0.4028, 0.6804, 0.903], ["O", 0.1108, 0.665, 0.867], ["O", 0.4949, 0.4227, 0.0709], ["Zr", 0.2609, 0.9318, 0.0824], ["Nb", 0.2285, 0.0639, 0.6162], ["O", 0.6704, 0.3896, 0.6689], ["Zr", 0.2734, 0.5889, 0.5805], ["Zr", 0.1088, 0.47, 0.1392], ["O", 0.2585, 0.4963, 0.2057], ["Nb", 0.1787, 0.7979, 0.7817], ["O", 0.9716, 0.5627, 0.6819], ["O", 0.3101, 0.7419, 0.4847], ["Zr", 0.8095, 0.483, 0.6078], ["O", 0.4352, 0.6634, 0.0729], ["O", 0.7355, 0.2105, 0.4991], ["O", 0.0462, 0.3342, 0.8163], ["O", 0.6259, 0.2403, 0.1803], ["O", 0.6379, 0.7715, 0.4406], ["Zr", 0.4306, 0.3409, 0.9188], ["Nb", 0.5101, 0.1135, 0.1587], ["O", 0.0861, 0.794, 0.3318], ["O", 0.081, 0.881, 0.0936], ["Nb", 0.9495, 0.2076, 0.7264], ["O", 0.7822, 0.9676, 0.4234], ["O", 0.6909, 0.5399, 0.9957], ["Zr", 0.6436, 0.2302, 0.7529], ["Nb", 0.0735, 0.5146, 0.81], ["O", 0.001, 0.1372, 0.3865], ["Nb", 0.8529, 0.5057, 0.3235], ["Nb", 0.7935, 0.6083, 0.8964], ["Nb", 0.0104, 0.9989, 0.9837], ["O", 0.8118, 0.2703, 0.0466], ["O", 0.8044, 0.1924, 0.7955], ["O", 0.111, 0.1561, 0.672], ["O", 0.9631, 0.4307, 0.2325], ["Nb", 0.133, 0.2565, 0.9462], ["O", 0.2914, 0.7997, 0.1979], ["O", 0.7337, 0.8674, 0.6701], ["Zr", 0.6678, 0.3806, 0.0672], ["O", 0.9081, 0.3347, 0.6388], ["O", 0.8119, 0.6555, 0.5367], ["O", 0.2542, 0.9449, 0.7302], ["O", 0.574, 0.0756, 0.7296], ["Nb", 0.8088, 0.1397, 0.1378], ["O", 0.5267, 0.748, 0.8428], ["O", 0.4566, 0.1453, 0.306], ["O", 0.1187, 0.7455, 0.6425], ["O", 0.8475, 0.0116, 0.9971], ["O", 0.1983, 0.4956, 0.7149], ["O", 0.1158, 0.2825, 0.1148], ["O", 0.6349, 0.7933, 0.1371], ["O", 0.8024, 0.1928, 0.296], ["O", 0.9687, 0.1014, 0.1484], ["O", 0.2771, 0.2559, 0.8888], ["O", 0.6742, 0.0324, 0.1371], ["O", 0.0541, 0.9033, 0.8588], ["O", 0.0406, 0.6359, 0.1198], ["O", 0.9108, 0.0887, 0.6102]]}, "run_times": ["r²SCAN and HSE06 on the channel's crystal in our DFT code (8 atoms): 8 s on 16 vCPUs (Intel Xeon).", "melt and quench of the insulator on the channel with PET-MAD, 10 runs (271 atoms): 832 to 1,560 s each on 16 vCPUs (AMD EPYC, Intel Xeon).", "r²SCAN relaxation of the stack in our DFT code, 10 runs (367 atoms): 268 to 632 s each on 16 vCPUs (AMD EPYC, Intel Xeon).", "melt, quench and vibrations of the glass with PET-MAD, on its energy's gradient, 6 runs (104 atoms): 2,337 to 2,603 s each on 4 vCPUs (Intel Xeon).", "r²SCAN relaxation of the glass in our DFT code, 6 runs (104 atoms): 203 to 690 s each on 16 vCPUs (AMD EPYC, Intel Xeon).", "levels of the glass in our DFT code, once with HSE06 and twice with dielectric-dependent PBE0, 6 runs (104 atoms): 228 to 450 s each on 16 vCPUs (AMD EPYC, Intel Xeon)."]}